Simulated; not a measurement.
{"formula": "Ca3MgO4", "space_group": "Cmmm", "property": "point defect", "of": {"defect": "Mg vacancy"}, "method": {"name": "HSE06 supercell at one k-point, with the atoms held where r²SCAN left them after a search in PBEsol, and corrected for its size", "program": "VASP 6.6.1, with our DFT code for the band gap and the permittivities, and pydefect 0.10.1 for the correction", "known_error": "This sort of defect wasn't checked systematically, but donors' levels deeper than 0.1 eV were 0.3 eV from measured ones on average, and anion vacancies' 0.5 eV; it binds localised holes less deeply than our study in r²SCAN, by up to 2 eV in the widest gaps."}, "notes": ["Charges from +2 to −2 were calculated, in a supercell of 72 atoms whose images lie 9.9 Å apart. There, at one mean-value k-point, away from Γ, VASP relaxed 29 defect structures with PBEsol, and then, with r²SCAN, the best at each charge that the defect held. A relaxation stops, often at its first step in the second functional, once it is predicted to gain under 4 meV more in the first or 8 meV in the second, and that gain is counted. One that runs out of steps may have up to 50 meV left. The size correction (after Kumagai and Oba) uses a static permittivity of 16.3 to 19.0 by axis.", "At a charge of 0 or above, the vacancy's holes can bond the anions around it in many ways. So further starting structures brought those anions together, or moved one towards the empty site. The most promising new structures, if any, were also relaxed in r²SCAN, and count where it finds them clearly lower. A still lower one isn't ruled out.", "Only the nearest neighbours are listed, so longer bonds may be left out.", "The remaining notes are on the crystal's structure and ground state.", "The gap in r²SCAN is typically 20 to 30% too narrow, by our tests."], "caution": "Some of these results are doubtful; see the notes after them.", "values": {"host_band_gap_eV": 5.61, "stable_charges": [2, 1, -1, -2], "further_charges_may_be_stable": true, "transition_levels": [{"charges": "+2/+1", "above_valence_band_eV": 0.33, "below_conduction_band_eV": 5.28}, {"charges": "+1/-1", "above_valence_band_eV": 0.59, "below_conduction_band_eV": 5.02}, {"charges": "-1/-2", "above_valence_band_eV": 0.78, "below_conduction_band_eV": 4.83}]}, "structure": {"cell": {"a": 6.602, "b": 9.329, "c": 3.302}, "sites": [["Ca", "2a", 0, 0, 0], ["Ca", "4f", 0.25, 0.25, 0.5], ["Mg", "2b", 0.5, 0, 0], ["O", "4h", 0.2641, 0, 0.5], ["O", "4i", 0, 0.2577, 0]], "relaxed_in": "r²SCAN", "starting_structure": "a calculated one from the Alexandria database"}, "ground_state": {"method": "r²SCAN", "program": "our DFT code", "energy_above_hull_meV_per_atom": 85, "magnetic_order": "none"}, "notes_on_the_results": {"notes": ["VASP then ran HSE06 on five of the defect's structures and on the perfect cell, with the atoms held. Those are the states that were stable in r²SCAN or might become so, and the hybrid hasn't tested any other charge. The valence-band top is the perfect cell's highest level, moved by r²SCAN's step from its k-point to the true top, and the gap of 5.6 eV is HSE06's by our DFT code.", "As the Fermi level rises through the gap, the defect's charge goes from +2 to +1, then −1, then −2. (+2/+1) lies 0.33 eV above the valence-band top and 5.28 eV below the conduction-band bottom. (+1/−1) lies 0.59 eV above the valence-band top and 5.02 eV below the conduction-band bottom. It takes more than one electron at once (negative U), and there the charge 0 lies 0.24 eV higher. (−1/−2) lies 0.78 eV above the valence-band top and 4.83 eV below the conduction-band bottom.", "Counting from the valence-band top, the study from r²SCAN's energies, in the same gap, has (+2/+1) at 0.05 eV; (+1/−1) unsettled at 0.26 eV; (−1/−2) at 1.33 eV. That study's energy at a charge of −1 isn't plain r²SCAN's, whose self-interaction tends to spread a carrier. The trapped hole's energy is taken from its orbital, as calculated in the same structure without that carrier. Not all of that study's levels are settled.", "At a charge of −2, its 6 nearest O (at first 2.27 Å away) move about 0.25 Å outwards. At a charge of −1, with one unpaired electron and 76% of the atoms' spin on one O, its 6 nearest O (at first 2.27 Å away) move about 0.25 Å outwards. At a charge of +1, with one unpaired electron and 54% of the atoms' spin on one O, one O atom nearby moves 1.8 Å, and then has 1 O at 1.41 Å. At a charge of +2, one O atom nearby moves 1.9 Å, into the empty site, and then has 2 O at 1.50 Å.", "At a charge of +1, HSE06 leaves a force of 1.9 eV/Å, net of any in the perfect cell, on an atom, so that state might gain up to some tenths of an eV by relaxing. With self-interaction taken out, the study in r²SCAN traps a hole 1.33 eV from the valence-band top, at a charge of −1. Methods can differ by half an eV or more on such a carrier, even on one structure.", "The study in r²SCAN has these doubts, which the hybrid hasn't tested. With the Fermi level at the valence-band top, Ca on Mg's site and a distant vacancy of Ca together cost 1.9 eV less, so there this vacancy may turn into such a pair.", "In the study in r²SCAN, the last hole at a charge of +2 is bound hardly more deeply, if at all, than one that traps itself in the perfect crystal, which gains 0.32 eV with its self-interaction avoided. So it may belong or pass to the host, and that charge may not be stable. HSE06 often makes so wide a gap too narrow, by a few tenths of an eV or, in the widest, by over 2 eV, so levels may lie further from one edge or both than is given, and one just inside the true gap may be missed."]}, "run_times": {"this_property": ["Our DFT code, r²SCAN single point (8 atoms, 96 k-points): 4 s on 4 vCPUs (AMD EPYC).", "Our DFT code, HSE06 single point with band energies (8 atoms, 54 k-points, bands at 1 k-point): 13 s on 16 vCPUs (AMD EPYC).", "Our DFT code, r²SCAN single point with band energies (8 atoms, 225 k-points, bands at 4 k-points): 6 s on 4 vCPUs (AMD EPYC).", "Our DFT code, r²SCAN DFPT Γ-point phonons, permittivity and Born charges with their ground state (8 atoms, 96 k-points, further k-points of its own for the field's response): 14 s on 16 vCPUs (AMD EPYC).", "pydefect, finite-size charge corrections, 36 runs: 2 to 6 s each on 4 vCPUs (AMD EPYC), summing to 95 s.", "Its runs, timed or not, include those on the perfect crystal, and the semilocal search for the defect's structures."]}}